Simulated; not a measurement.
{"formula": "Nb3CrMn8", "space_group": "Cm", "property": "orbital make-up of the electronic states", "method": {"name": "r²SCAN, with Löwdin's projections of the states", "program": "our DFT code", "known_error": "In our tests on 61 crystals, our DFT code and VASP agreed within 0.05 eV on a centre and 1 point on a share nine times in ten, but another choice of orbitals often changes a share by 10 to 60% of itself, and typically moves a centre by 0.1 eV, or by 0.3 for an early metal's d and 0.7 for a metal's p."}, "notes": ["Our DFT code projects the states on free atoms' orbitals, made orthogonal by Löwdin's method, and our own script averages over energy, so counts and shares are approximate.", "A shell's centre is the mean energy of the middle 80% of its filled states, over all its element's atoms, and its marks are the means around their 10% and 90% points. Its count includes its share of the bonds, so a formally empty shell has one too.", "Energies are from the Fermi level, and states are counted down to −12 eV, or −17 for Nb 4d and Cr 3d. A shell may have gaps between its marks, so its centre is a mean and needn't be a level. Weight in a distant band can pull a mark far out, and the centre too.", "Densities of states are of both spins, and are converged to about 5%, except beside narrow peaks and in dips. Those at the Fermi level are averaged over about 0.1 eV, so beside a steep edge they take in its tail.", "The rest of the states lies in shells that aren't named, such as most elements' outer s, or in no orbital, as between the atoms. Most metals' empty p shells aren't projected on, so their neighbours' counts and shares take in part of that weight.", "The remaining notes are on the crystal's structure and ground state.", "r²SCAN puts the magnetic metals Cr, Fe and Co too low in energy beside many of their compounds, so one that has been made can seem unstable, most of all where that element is among its competing phases.", "r²SCAN can give a metal moments that are too large, or that the real one lacks, and can choose the wrong order.", "r²SCAN's large moments on Mn made several metals' volumes over 5% too large in our tests."], "caution": "The crystal's structure or ground state is in some doubt; see the notes after the results.", "values": {"filled_shells": {"Nb 4d": {"electrons_per_atom": 4.4, "centre_eV": -1.98, "lower_mark_eV": -4.3, "upper_mark_eV": -0.4}, "Cr 3d": {"electrons_per_atom": 5.0, "centre_eV": -1.77, "lower_mark_eV": -3.6, "upper_mark_eV": -0.5}, "Mn 3d": {"electrons_per_atom": 5.7, "centre_eV": -2.82, "lower_mark_eV": -4.3, "upper_mark_eV": -0.9}}, "states_at_the_fermi_level_per_eV_per_atom": 0.61, "mean_states_per_eV_per_atom_in_ranges_from_the_fermi_level": {"−1.5 to 0 eV": 1.08, "−0.3 to 0 eV": 0.8, "0 to 0.3 eV": 0.7, "0 to 1.5 eV": 1.1}, "shares_at_the_fermi_level_percent": {"Mn 3d": 51, "Nb 4d": 29, "Cr 3d": 6, "the rest": 13}, "states_at_the_fermi_level_per_eV_per_atom_of_its_element": {"Nb 4d": 0.71, "Cr 3d": 0.46, "Mn 3d": 0.47}}, "structure": {"cell": {"a": 8.425, "b": 5.077, "c": 8.605, "beta": 108.24}, "sites": [["Nb", "2a", 0, 0, 0], ["Nb", "2a", 0.105, 0, 0.3735], ["Nb", "2a", 0.4734, 0, 0.5009], ["Cr", "2a", 0.6287, 0, 0.8726], ["Mn", "2a", 0.0518, 0, 0.6932], ["Mn", "2a", 0.3176, 0, 0.9358], ["Mn", "2a", 0.5534, 0, 0.1926], ["Mn", "2a", 0.7955, 0, 0.4432], ["Mn", "4b", 0.2996, 0.2497, 0.6881], ["Mn", "4b", 0.3002, 0.2506, 0.1875]], "relaxed_in": "r²SCAN", "starting_structure": "a calculated one from the Alexandria database"}, "ground_state": {"method": "r²SCAN", "program": "our DFT code", "energy_above_hull_meV_per_atom": 83, "magnetic_order": "ferrimagnetic", "kind_of_order_is_decided_in_this_method": false}, "notes_on_the_results": {"notes": ["Within 1.5 eV of the Fermi level the density of states, per eV and atom and averaged over about 0.1 eV, is highest (1.45) at +0.80 eV. Within 1.5 eV of the Fermi level it is lowest (0.60) at +0.05 eV.", "The remaining notes are on the crystal's structure and ground state.", "The crystal's relaxation began in space group R3m with 12 atoms in the primitive cell, and didn't keep that symmetry.", "The magnetic order is undecided, since the lowest states are too close to rank with confidence."]}, "run_times": {"this_property": ["Our DFT code, r²SCAN single point with density of states (12 atoms, 320 k-points, 1,800-point k-mesh for the density of states, spin-polarised): 3.3 min on 16 vCPUs (AMD EPYC)."]}}